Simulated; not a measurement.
{"formula": "HfB2O5", "space_group": "P2_1/c", "property": "the elastic constants, and the bulk, shear and Young's moduli", "method": {"name": "small strains, starting from the crystal as relaxed in BLYP", "program": "our DFT code", "run_in": "BLYP", "as_run": ["Our DFT code strained the relaxed crystal, in BLYP."], "in_general": "The cell is strained slightly along each independent direction, its atoms are relaxed, and the elastic constants are read from the stresses, in the ground state's own method and magnetic order. The moduli are Hill's means for a dense polycrystal at 0 K. They say how a perfect crystal gives at first, and nothing of when it yields or breaks. Our DFT code, VASP or ABINIT gives the forces and stresses, and our own scripts fit the constants to them. Outside our DFT code they also relax the atoms, and they correct VASP's stress for its cutoff."}, "notes": ["Our DFT code strained the relaxed crystal, in BLYP."], "values": {"bulk_modulus_in_GPa": 209, "shear_modulus_in_GPa": 128, "Young's_modulus_in_GPa": 318}, "structure": {"cell": {"a": 4.465, "b": 7.01, "c": 9.109, "beta": 90.55}, "sites": [["Hf", "4e", 0.0003, 0.1116, 0.1702], ["B", "4e", 0.4678, 0.0873, 0.6674], ["B", "4e", 0.4706, 0.7306, 0.5758], ["O", "4e", 0.2128, 0.59, 0.8192], ["O", "4e", 0.2286, 0.6, 0.532], ["O", "4e", 0.3103, 0.1544, 0.8091], ["O", "4e", 0.3322, 0.6031, 0.1503], ["O", "4e", 0.3525, 0.2227, 0.5564]], "relaxed_in": "BLYP", "starting_structure": "a calculated one from the Materials Project"}, "notes_on_the_results": {"notes": ["Elastic constants in GPa (atoms relaxed under strains of about 1%, x along a and y in the plane of a and b): C₁₁ = 371, C₁₂ = 124, C₁₃ = 91.2, C₂₂ = 411, C₂₃ = 140, C₃₃ = 407, C₄₄ = 140, C₅₅ = 117, C₆₆ = 111, C₁₅ = −23.4, C₂₅ = −0.2, C₃₅ = −22.5, C₄₆ = −9.1.", "A polycrystal, by Hill's mean: bulk modulus 209 GPa, shear modulus 128 GPa, Young's modulus 318 GPa, Poisson's ratio 0.25."]}, "run_times": {"this_calculation": ["Our DFT code, BLYP relaxation in a fixed cell for the elastic constants, 9 runs (32 atoms, 72 k-points): from 15 s (5 steps) to 26 s (6 steps) on 16 vCPUs, summing to 3.0 min."]}}